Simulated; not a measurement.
{"formula": "Ba2TaVO6", "space_group": "I4/mmm", "property": "dielectric response", "method": {"name": "r²SCAN+U (U = 1 eV on V) finite displacements for the vibrations and the Born charges, by forces and Berry phases, and HSE06 perturbation theory for the electronic permittivity, at 0 K, in its magnetic order", "program": "dft", "known_error": "In our tests of this method on magnetic insulators in which HSE06 gave a value, most of them with a U, the electronic permittivity was typically 5% from the measured one (12 crystals, whose mean errors reached 10%), and the static one typically 7% (15, many measured at room temperature, whose mean errors reached 21%)."}, "notes": ["Perturbation theory here doesn't take r²SCAN with spin, so the electronic permittivity is HSE06's, on the same structure.", "The indices and the reflectance, at normal incidence, hold well below the gap and above the vibrations, and the polarisability is by Clausius and Mossotti's relation. A single permittivity is a mean over directions, and the single index and the reflectance follow from the mean electronic permittivity. The principal indices are listed lowest first, and the birefringence is their spread.", "Tensors have x along a and y in the plane of a and b, and a Born tensor is that of the atom at its site's listed position, with a row for each direction of the field. An element's sites are numbered in the structure's order.", "The listed frequencies are harmonic, at Γ and transverse, with each degenerate set given once. Stability away from Γ wasn't calculated.", "The values leave out spin–orbit coupling.", "The remaining notes are on the crystal's structure and ground state.", "In our tests on oxides, the gap in r²SCAN with a U missed measured ones by 0.5 eV on average, and was about as often too wide as too narrow.", "r²SCAN+U can choose the wrong magnetic order, or give one to a crystal that really has none.", "With a U, an order of the d orbitals can distort a crystal far more than it really does."], "caution": "Some of these results are doubtful; see the notes after them.", "values": {"static_permittivity": 28.8, "electronic_permittivity": 4.75, "ionic_permittivity": 24.0, "refractive_index": 2.18, "principal_refractive_indices": [2.148, 2.195, 2.195], "birefringence": 0.048, "reflectance_below_the_gap": 0.138, "electronic_polarisability_Å3_per_formula_unit": 17.6, "static_permittivity_tensor": [[33.9, 0, 0], [0, 33.9, 0], [0, 0, 18.6]], "electronic_permittivity_tensor": [[4.82, 0, 0], [0, 4.82, 0], [0, 0, 4.61]], "born_charges_e": [{"site": "Ba", "mean": 2.79, "tensor": [[2.8, 0, 0], [0, 2.8, 0], [0, 0, 2.78]]}, {"site": "Ta", "mean": 7.3, "tensor": [[7.47, 0, 0], [0, 7.47, 0], [0, 0, 6.96]]}, {"site": "V", "mean": 4.29, "tensor": [[4.82, 0, 0], [0, 4.82, 0], [0, 0, 3.22]]}, {"site": "O1", "mean": -2.72, "tensor": [[-1.94, 0, 0], [0, -1.94, 0], [0, 0, -4.29]]}, {"site": "O2", "mean": -2.93, "tensor": [[-3.5, -1.47, 0], [-1.47, -3.5, 0], [0, 0, -1.79]]}], "infrared_active_frequencies_cm-1": [141, 147, 225, 284, 294, 321, 325, 514, 516], "permittivity_that_each_adds": [1.47, 1.05, 15.1, 0.76, 0.9, 0.96, 2.41, 0.96, 0.44], "other_optical_frequencies_cm-1": [126, 126, 156, 166, 308, 413, 427, 521, 574, 791], "highest_polar_longitudinal_frequency_cm-1": 711}, "structure": {"cell": {"a": 5.687, "c": 8.227}, "sites": [["Ba", "4d", 0, 0.5, 0.25], ["Ta", "2a", 0, 0, 0], ["V", "2b", 0, 0, 0.5], ["O", "4e", 0, 0, 0.2422], ["O", "8h", 0.2492, 0.2492, 0]], "relaxed_in": "r²SCAN+U (U = 1 eV on V)", "starting_structure": "a calculated one from the Alexandria database"}, "ground_state": {"method": "r²SCAN+U", "program": "dft", "energy_above_hull_meV_per_atom": 0, "magnetic_order": "antiferromagnetic"}, "notes_on_the_results": {"notes": ["Of the 24.0 that the ions add to the mean permittivity, 15.1 comes from the vibration at 225 cm⁻¹ (kinetic energy 79% O and 14% Ta) and 2.41 from that at 325 cm⁻¹ (52% V and 46% O). The lowest vibration that adds 0.1 or more is at 141 cm⁻¹ (54% Ba, 29% Ta and 10% O), and adds 1.47. The polar vibrations' mean frequency, weighted by what each adds and taken over inverse squares, is 224 cm⁻¹.", "The lowest optical vibration's kinetic energy is 100% Ba, and the highest one's 100% O.", "Where the gap without exact exchange is narrow or closed, as it is here, HSE06's electronic permittivity can be far off.", "The structure's symmetry forbids piezoelectricity.", "For comparison, the crystal was relaxed again and calculated wholly in PBEsol, with a U of 2.4 eV on V. Its volume there is 1.9% smaller. Its gap on the k-mesh is then 0.60 eV. That gives a mean electronic permittivity of 5.85 and a static one of 28.3, with the lowest vibration at 98 cm⁻¹. That relaxation, and any run in PBEsol with phonons or Berry phases, count in this record's times, but not in its values.", "The remaining notes are on the crystal's structure and ground state.", "The crystal's relaxation began in space group Fm-3m with 10 atoms in the primitive cell, and didn't keep that symmetry.", "The lowest calculated mixture of competing phases rests on the fitted energy of V, with which that metal's compounds are usually off by 0.1 eV for each of its atoms, and seldom by over 0.3. Alloys and other metal-rich compounds of V are left out in r²SCAN+U, and one of them might lower the mixture.", "Against the structure on which the magnetic orders were first compared, the lowest one's relaxation strains the crystal by up to 1.6%."]}, "run_times": {"this_property": ["r²SCAN+U finite-difference Γ-point phonons with their ground state (20 atoms, 96 k-points, spin-polarised): 4.4 min on 16 vCPUs (AMD EPYC).", "r²SCAN+U single point with Berry-phase polarisation, 13 runs (20 atoms, 245 k-points, spin-polarised): 9 to 96 s each on 16 vCPUs (AMD EPYC), summing to 7.2 min.", "HSE06 single point (20 atoms, 36 k-points, spin-polarised): 3.1 min on 16 vCPUs (AMD EPYC).", "HSE06 DFPT permittivity and Born charges with their ground state (20 atoms, 36 k-points, further k-points of its own for the field's response, spin-polarised): 3.6 min on 32 vCPUs (AMD EPYC).", "PBEsol+U single point, 6 runs (20 atoms, spin-polarised): from 9 s (36 k-points, light settings) to 25 s (256 k-points) on 4 vCPUs (AMD EPYC), summing to 85 s.", "PBEsol+U search for the lowest filling of the orbitals, 2 runs (20 atoms, spin-polarised, light settings): 6 s (18 k-points) and 36 s (8 k-points) on 4 vCPUs (AMD EPYC).", "PBEsol+U relaxation (20 atoms, 64 k-points, spin-polarised, 6 steps): 15 s on 16 vCPUs (AMD EPYC).", "PBEsol+U single point with band energies, 2 runs (20 atoms, 150 k-points, spin-polarised): 13 s (bands at 23 k-points) and 15 s (bands at 79 k-points) on 16 vCPUs (AMD EPYC).", "PBEsol+U single point with band energies (20 atoms, 150 k-points, bands at 6 k-points, spin-polarised): 21 s on 4 vCPUs (AMD EPYC).", "PBEsol+U DFPT Γ-point phonons, permittivity and Born charges with their ground state (20 atoms, 150 k-points, 600-point k-mesh for the field's response in a reduced basis, spin-polarised): 36 min on 16 vCPUs (AMD EPYC).", "Together these used 16 vCPU-hours."]}}